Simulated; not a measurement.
{"formula": "Cu3Co3Te8", "space_group": "R-3m", "property": "electric field gradients and quadrupole couplings", "method": {"name": "r²SCAN", "program": "dft", "known_error": "In our tests on 74 crystals, 83 quadrupole couplings of various elements lay typically 10% from the measured ones, and within 25% four times in five, though small ones can be far off."}, "notes": ["The gradients are for atoms at rest. Vzz is the tensor's principal value of largest size. A coupling is the size of eQVzz/h, for the isotope's tabulated quadrupole moment Q (Stone, IAEA, INDC(NDS)-0833, 2021). A site's number counts its element's sites in the structure's order.", "Spin–orbit coupling is left out, which can move the gradients at and beside Te. In our tests it moved some heavy elements' by next to nothing, and Bi's in Bi₂Se₃ by over half."], "caution": "Some of these results are doubtful; see the notes after them.", "structure": {"cell": {"a": 7.581, "c": 18.922}, "sites": [["Cu", "3a", 0, 0, 0], ["Cu", "6c", 0, 0, 0.374], ["Co", "9d", 0.5, 0, 0.5], ["Te", "6c", 0, 0, 0.2379], ["Te", "18h", 0.1538, 0.8462, 0.091]], "relaxed_in": "r²SCAN", "starting_structure": "a guess, made by putting other elements into a known structure and scaling its cell"}, "values": {"sites": {"Cu1": {"Vzz_1e21_V_per_m2": -0.9, "asymmetry": 0.0, "Vzz_axis": "along c", "isotope": "63Cu", "quadrupole_coupling_size_MHz": 4.76, "highest_NQR_line_MHz": 2.38}, "Cu2": {"Vzz_1e21_V_per_m2": -1.24, "asymmetry": 0.0, "Vzz_axis": "along c (towards a neighbouring Te)", "isotope": "63Cu", "quadrupole_coupling_size_MHz": 6.59, "highest_NQR_line_MHz": 3.29}, "Co": {"Vzz_1e21_V_per_m2": -2.62, "asymmetry": 0.02, "isotope": "59Co", "quadrupole_coupling_size_MHz": 26.6, "highest_NQR_line_MHz": 5.71}, "Te1": {"Vzz_1e21_V_per_m2": null}, "Te2": {"Vzz_1e21_V_per_m2": 7.36, "asymmetry": 0.34}}}, "ground_state": {"method": "r²SCAN", "program": "dft", "energy_above_hull_meV_per_atom": 28, "magnetic_order": "none"}, "notes_on_the_results": {"notes": ["In 10²¹ V/m², Vzz comes out as +0.09 (asymmetry 0.00) at Te1. That isn't given as a value, since it changes much with the k-points.", "At Cu1, a coarser mesh of k-points changes the gradient by 13%.", "At Cu2, a coarser mesh of k-points changes the gradient by 6%.", "By Löwdin's projections, Cu1's d orbitals hold 9.65 electrons, and dxy + dx²−y² − (dxz + dyz)/2 − dz² is 0.00, with z along the axis of Vzz; Cu2's d orbitals hold 9.77 electrons, and dxy + dx²−y² − (dxz + dyz)/2 − dz² is 0.00, with z along the axis of Vzz. These counts move charge from anions to cations, so they compare only between sites with like neighbours, and to about 0.03 electron. A positive imbalance makes Vzz more positive, but uneven p orbitals, which aren't counted, often outweigh it.", "At Co and Te2, a coarser mesh of k-points may change the gradient by up to a quarter, or by 0.04 × 10²¹ V/m² where it is small."]}, "run_times": {"this_property": ["r²SCAN single point with electric field gradients, 2 runs (14 atoms): 15 s (7×7×7 k-mesh) and 32 s (9×9×9 k-mesh) on 16 vCPUs (Intel Xeon).", "r²SCAN single point (14 atoms, 7×7×7 k-mesh): 29 s on 16 vCPUs (Intel Xeon).", "Together these used 20 vCPU-minutes."]}}